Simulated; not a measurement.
{"formula": "CoP2", "space_group": "P2_1/c", "property": "lattice thermal conductivity", "of": {"temperature_K": 600}, "method": {"name": "the phonons' Boltzmann equation with three-phonon, four-phonon and isotope scattering, and wave-like tunnelling between branches, on forces from r²SCAN", "program": "The DFT code, phono3py 4.13 and FourPhonon 1.3, with our own scripts for the force constants", "known_error": "In our test of r²SCAN near 300 K on 44 crystals that are bonded in three dimensions, it lay typically 13% above single crystals' measured values and 50% above polycrystals', and one in ten was off by a factor of 2."}, "notes": ["The conductivity is a mean over directions, for the perfect lattice as it is at 0 K, whether or not that survives to this temperature.", "The force constants were fitted to the forces in 118 randomly displaced supercells, with Born charges found by perturbation theory with r²SCAN.", "The strongest bonds set the cubic forces' share, which says little of a loosely held atom.", "The carriers' medians are weighted by the heat that each mode carries, and that of the free path needn't be the product of the other two. These medians follow whichever modes still carry the heat, so more scattering can raise them.", "Branches are counted from the lowest at each wavevector.", "The phonons' mesh has 729 wavevectors, and a listed mode's share of the heat is that of all its equivalent wavevectors together. The modes nearest Γ also stand for the longer waves that the mesh misses, so their shares, and those of the lowest frequencies, depend on the mesh.", "Tunnelling between branches is in the conductivity, and is left out of the shares of the heat and of the medians.", "The grains' walls are taken to scatter every phonon. The values by axis within one grain have the bulk crystal's tunnelling.", "An element's sites are numbered in the order in which the structure lists them.", "Wavevectors q are in the reciprocal axes of the conventional cell."], "caution": "The crystal's structure or ground state is in some doubt; see the notes after the results.", "structure": {"cell": {"a": 5.519, "b": 5.523, "c": 5.586, "beta": 114.34}, "sites": [["Co", "4e", 0.2279, 0.0019, 0.2123], ["P", "4e", 0.1607, 0.1279, 0.8187], ["P", "4e", 0.3424, 0.6262, 0.1327]], "relaxed_in": "r²SCAN", "starting_structure": "a measured one from the Crystallography Open Database"}, "values": {"conductivity_W_per_m_K": 25, "conductivity_by_axis_W_per_m_K": {"a": 24, "b": 29, "c": 26}, "principal_conductivities_W_per_m_K": [20, 27, 29], "isotopically_pure_conductivity_W_per_m_K": 25, "conductivity_in_100_nm_grains_W_per_m_K": 17, "conductivity_by_axis_within_one_100_nm_grain_W_per_m_K": {"a": 16, "b": 20, "c": 18}, "frequency_below_which_heat_is_carried_in_100_nm_grains_cm-1": {"50%": 175, "90%": 279}, "percent_of_heat_by_the_lowest_three_branches_in_100_nm_grains": 54, "lattice_thermal_diffusivity_mm2_per_s": 8.4, "isochoric_heat_capacity_MJ_per_m3_K": 3.03, "heat_carriers": {"median_free_path_nm": 33, "median_speed_km_per_s": 4.3, "median_lifetime_ps": 8.6, "percent_of_heat_capacity_that_carries_half_the_heat": 3.2}, "frequency_below_which_heat_is_carried_cm-1": {"50%": 153, "90%": 264}, "percent_of_heat_by_frequency_cm-1": {"0 to 50": 7, "50 to 100": 21, "100 to 150": 21, "150 to 200": 22, "200 to 250": 16, "250 to 300": 8, "over 300": 5}, "percent_of_heat_by_branch": {"1": 24, "2": 19, "3": 21, "4": 6, "5": 6, "6": 4, "7 to 36": 21}, "modes_that_carry_the_most_heat": [{"branch": 3, "at": "q = (1/9, 0, −1/9)", "equivalent_wavevectors": 2, "frequency_cm-1": 64, "speed_km_per_s": 8.0, "lifetime_ps": 32, "percent_of_heat": 1.1}, {"branch": 3, "at": "q = (0, 0, 1/9)", "equivalent_wavevectors": 2, "frequency_cm-1": 63, "speed_km_per_s": 8.7, "lifetime_ps": 27, "percent_of_heat": 1.1}, {"branch": 3, "at": "q = (0, 1/9, 1/9)", "equivalent_wavevectors": 4, "frequency_cm-1": 83, "speed_km_per_s": 8.3, "lifetime_ps": 17, "percent_of_heat": 1.1}, {"branch": 1, "at": "q = (1/9, 0, 0)", "equivalent_wavevectors": 2, "frequency_cm-1": 28, "speed_km_per_s": 4.0, "lifetime_ps": 120, "percent_of_heat": 1.1}, {"branch": 3, "at": "q = (0, 1/9, 0)", "equivalent_wavevectors": 2, "frequency_cm-1": 62, "speed_km_per_s": 9.0, "lifetime_ps": 25, "percent_of_heat": 1.1}, {"branch": 3, "at": "q = (1/9, 1/9, −1/9)", "equivalent_wavevectors": 4, "frequency_cm-1": 90, "speed_km_per_s": 8.4, "lifetime_ps": 16, "percent_of_heat": 1.0}, {"branch": 3, "at": "q = (1/9, 1/9, 0)", "equivalent_wavevectors": 4, "frequency_cm-1": 81, "speed_km_per_s": 8.1, "lifetime_ps": 16, "percent_of_heat": 1.0}, {"branch": 3, "at": "q = (1/9, 0, 0)", "equivalent_wavevectors": 2, "frequency_cm-1": 62, "speed_km_per_s": 8.3, "lifetime_ps": 25, "percent_of_heat": 0.9}], "heat_capacity_weighted_anharmonic_linewidth_percent_of_frequency": 0.42, "cubic_forces_at_classical_thermal_displacements_percent_of_harmonic": 17, "four_phonon_percent_of_heat_carrying_phonons_scattering": 8, "tunnelling_percent_of_conductivity": 1}, "ground_state": {"method": "r²SCAN", "program": "dft", "energy_above_hull_meV_per_atom": 0, "magnetic_order": "none"}, "notes_on_the_results": {"notes": ["The direction of the lowest principal value lies 21° from the normal to b and c.", "The conductivity would be 11% higher without four-phonon scattering, and 1% lower in the relaxation-time approximation.", "Our own correction for the longest sound waves, which phono3py's mesh samples poorly, gives 8% of the conductivity.", "By the fitted force constants, the lowest optical mode at Γ is 164 cm⁻¹, moving the atoms mostly along a, with 59% of its kinetic energy on P (31% on P1 and 28% on P2) and 41% on Co; and the lowest mode of the waves that double the cell, at q = (1/2, 0, 0), is 95 cm⁻¹, moving the atoms mostly along c, with 54% of its kinetic energy on P (30% on P1 and 24% on P2) and 46% on Co.", "A separate calculation of its harmonic spectrum, by frozen waves, found no imaginary mode at its own wavevectors.", "The remaining notes are on the crystal's structure and ground state.", "Learned potentials relaxed some other structures of this formula and put them higher, and DFT didn't calculate them, so one may still be lower.", "At its size, the gap in r²SCAN is typically 20 to 40% too narrow, by our tests, and can be under half the real one."]}, "run_times": {"this_property": ["Drawing of randomly displaced supercells: 2 s on 4 vCPUs (AMD EPYC).", "r²SCAN single point, 108 runs: from 7 s (36 atoms, 18 k-points) to 35 s (60 atoms, 3×3×3 k-mesh) on 16 vCPUs (AMD EPYC), summing to 25 min.", "r²SCAN single point, 14 runs: from 15 s (36 atoms, 9 k-points) to 31 s (48 atoms, 9 k-points) on 4 vCPUs (AMD EPYC), summing to 5.6 min.", "r²SCAN DFPT permittivity and Born charges with their ground state (12 atoms, 252 k-points, further k-points of its own for the field's response): 63 s on 16 vCPUs (Intel Xeon).", "phono3py and FourPhonon, phonon Boltzmann transport with three-phonon scattering and randomly sampled four-phonon processes, after a fit of force constants to given forces (12 atoms, 729 three-phonon q-points): 7.1 min on 16 vCPUs (AMD EPYC).", "Together these used 9.3 vCPU-hours."]}}